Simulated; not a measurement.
{"series": "added X (7.9 per nm², or 1/2 for each (1×1) cell of the unreconstructed face), on bare Ir(111)", "what_changes": "the halogen X", "about": "These values are gathered from the members' own records, and the series may have further members that aren't given here. A pair of members is compared in the methods that have both. The methods disagree on it if two put it in opposite orders, each by more than any stated margin, and it's otherwise too close to tell if one is within that margin. Signs are counted likewise. A percentage is null where the mean size is within the margin. Agreement between methods doesn't show that they're right.", "quantities": [{"quantity": "the mean energy of 1/2 X₂(g) → X(surface), in eV", "methods_and_checks": ["r²SCAN+rVV10, on the lowest structures that a search on learned potentials and DFT's relaxations found. A mean or a change counts from the starting surface. RPBE and rev-vdW-DF2 are single points on the r²SCAN+rVV10 structures and lattice, and of those only rev-vdW-DF2 has dispersion. The cell keeps the untreated lattice, so a modified layer can be strained. Energies have no zero-point, thermal or spin–orbit terms, and none is a barrier. Against measurements, r²SCAN+rVV10 overbound atoms on metals by a mean 12% of their bonds (28% for halogens), where RPBE erred by 5%, and its shifts of levels were off by 38%. Both missed our marks."], "members": [{"member": "F", "note": "The added atoms lie on the surface, and break none of its back bonds.", "r²SCAN+rVV10": -2.63, "RPBE": -2.09, "rev-vdW-DF2": -2.41}, {"member": "Cl", "note": "The added atoms lie on the surface, and break none of its back bonds.", "r²SCAN+rVV10": -1.87, "RPBE": -1.07, "rev-vdW-DF2": -1.62}, {"member": "Br", "note": "The added atoms lie on the surface, and break none of its back bonds.", "r²SCAN+rVV10": -1.72, "RPBE": -0.87, "rev-vdW-DF2": -1.49}, {"member": "I", "note": "The added atoms lie on the surface, and break none of its back bonds. Of the added I, 3 pairs lie only 3.16 to 3.30 Å apart, against 2.67 in I₂(g). That is beyond our limit for a bond, and they may be partly bonded or only crowded.", "r²SCAN+rVV10": -1.5, "RPBE": -0.58, "rev-vdW-DF2": -1.29}], "agreement": {"margin": 0.03, "all methods": {"on_each_member's_sign": {"agree": 4, "disagree": 0}, "on_each_pair's_order": {"agree": 6, "disagree": 0}}, "RPBE against r²SCAN+rVV10": {"on_each_member's_sign": {"agree": 4, "disagree": 0}, "on_each_pair's_order": {"agree": 6, "disagree": 0}, "mean_difference": 0.778, "mean_absolute_difference_as_percent_of_the_mean_size": 40.3, "mean_absolute_difference_in_changes_between_members_as_percent_of_their_mean_size": 33.6}, "rev-vdW-DF2 against r²SCAN+rVV10": {"on_each_member's_sign": {"agree": 4, "disagree": 0}, "on_each_pair's_order": {"agree": 6, "disagree": 0}, "mean_difference": 0.227, "mean_absolute_difference_as_percent_of_the_mean_size": 11.8, "mean_absolute_difference_in_changes_between_members_as_percent_of_their_mean_size": 3.7}}}, {"quantity": "the change of the work function, in eV", "methods_and_checks": ["r²SCAN+rVV10, on the lowest structures that a search on learned potentials and DFT's relaxations found. A mean or a change counts from the starting surface. RPBE and rev-vdW-DF2 are single points on the r²SCAN+rVV10 structures and lattice, and of those only rev-vdW-DF2 has dispersion. The cell keeps the untreated lattice, so a modified layer can be strained. Energies have no zero-point, thermal or spin–orbit terms, and none is a barrier. Against measurements, r²SCAN+rVV10 overbound atoms on metals by a mean 12% of their bonds (28% for halogens), where RPBE erred by 5%, and its shifts of levels were off by 38%. Both missed our marks."], "members": [{"member": "F", "r²SCAN+rVV10": 2.05, "RPBE": 1.9, "rev-vdW-DF2": 1.88}, {"member": "Cl", "r²SCAN+rVV10": 0.38, "RPBE": 0.33, "rev-vdW-DF2": 0.21}, {"member": "Br", "r²SCAN+rVV10": -0.17, "RPBE": -0.24, "rev-vdW-DF2": -0.36}, {"member": "I", "r²SCAN+rVV10": -1.08, "RPBE": -1.09, "rev-vdW-DF2": -1.2}], "agreement": {"margin": 0.03, "all methods": {"on_each_member's_sign": {"agree": 4, "disagree": 0}, "on_each_pair's_order": {"agree": 6, "disagree": 0}}, "RPBE against r²SCAN+rVV10": {"on_each_member's_sign": {"agree": 4, "disagree": 0}, "on_each_pair's_order": {"agree": 6, "disagree": 0}, "mean_difference": -0.07, "mean_absolute_difference_as_percent_of_the_mean_size": 7.6, "mean_absolute_difference_in_changes_between_members_as_percent_of_their_mean_size": 4.4}, "rev-vdW-DF2 against r²SCAN+rVV10": {"on_each_member's_sign": {"agree": 4, "disagree": 0}, "on_each_pair's_order": {"agree": 6, "disagree": 0}, "mean_difference": -0.162, "mean_absolute_difference_as_percent_of_the_mean_size": 17.7, "mean_absolute_difference_in_changes_between_members_as_percent_of_their_mean_size": 2.1}}}, {"quantity": "the energy to take off IrX(g), in eV", "methods_and_checks": ["r²SCAN+rVV10. Each value is one local removal from the lowest structure that a search found, with ligands from within 5 Å. What stays behind was only relaxed, so a value is an upper bound, and can jump by several eV between members with the atom that was within reach and how well its hole heals. All the methods share those structures, so their agreement doesn't make such a jump a trend in etching. None has been checked against a measurement. RPBE and rev-vdW-DF2 are single points on the r²SCAN+rVV10 structures and lattice, and of those only rev-vdW-DF2 has dispersion. The cell keeps the untreated lattice, so a modified layer can be strained. Energies have no zero-point, thermal or spin–orbit terms, and none is a barrier."], "members": [{"member": "F", "note": "Bonds cut: 9 Ir–Ir. It had 1 of its 1 ligand already.", "r²SCAN+rVV10": 7.63, "RPBE": 6.01, "rev-vdW-DF2": 7.51}, {"member": "Cl", "note": "Bonds cut: 9 Ir–Ir. It had 1 of its 1 ligand already.", "r²SCAN+rVV10": 7.35, "RPBE": 5.09, "rev-vdW-DF2": 7.17}, {"member": "Br", "note": "Bonds cut: 9 Ir–Ir. It had 1 of its 1 ligand already.", "r²SCAN+rVV10": 7.12, "RPBE": 4.91, "rev-vdW-DF2": 7.01}, {"member": "I", "note": "Bonds cut: 9 Ir–Ir and 2 Ir–I. It had 1 of its 1 ligand, but by the net change it left 1 of those behind, and took 1 from other atoms.", "r²SCAN+rVV10": 6.35, "RPBE": 4.38, "rev-vdW-DF2": 6.36}], "agreement": {"margin": 0.03, "all methods": {"on_each_member's_sign": {"agree": 4, "disagree": 0}, "on_each_pair's_order": {"agree": 6, "disagree": 0}}, "RPBE against r²SCAN+rVV10": {"on_each_member's_sign": {"agree": 4, "disagree": 0}, "on_each_pair's_order": {"agree": 6, "disagree": 0}, "mean_difference": -2.01, "mean_absolute_difference_as_percent_of_the_mean_size": 28.3, "mean_absolute_difference_in_changes_between_members_as_percent_of_their_mean_size": 53.1}, "rev-vdW-DF2 against r²SCAN+rVV10": {"on_each_member's_sign": {"agree": 4, "disagree": 0}, "on_each_pair's_order": {"agree": 6, "disagree": 0}, "mean_difference": -0.1, "mean_absolute_difference_as_percent_of_the_mean_size": 1.5, "mean_absolute_difference_in_changes_between_members_as_percent_of_their_mean_size": 14.3}}}, {"quantity": "the energy to take off IrX₃(g), in eV", "methods_and_checks": ["r²SCAN+rVV10. Each value is one local removal from the lowest structure that a search found, with ligands from within 5 Å. What stays behind was only relaxed, so a value is an upper bound, and can jump by several eV between members with the atom that was within reach and how well its hole heals. All the methods share those structures, so their agreement doesn't make such a jump a trend in etching. None has been checked against a measurement. RPBE and rev-vdW-DF2 are single points on the r²SCAN+rVV10 structures and lattice, and of those only rev-vdW-DF2 has dispersion. The cell keeps the untreated lattice, so a modified layer can be strained. Energies have no zero-point, thermal or spin–orbit terms, and none is a barrier."], "members": [{"member": "Cl", "note": "Bonds cut: 9 Ir–Ir and 4 Ir–Cl. It had 1 of its 3 ligands, but by the net change it left 1 of those behind, and took 3 from other atoms. With the rest in its lowest known form it would be 6.41 eV in r²SCAN+rVV10.", "r²SCAN+rVV10": 6.85, "RPBE": 3.74, "rev-vdW-DF2": 6.34}, {"member": "Br", "note": "Bonds cut: 9 Ir–Ir and 6 Ir–Br. It had 1 of its 3 ligands, and took 2 from other atoms. With the rest in its lowest known form it would be 6.29 eV in r²SCAN+rVV10.", "r²SCAN+rVV10": 6.66, "RPBE": 3.4, "rev-vdW-DF2": 6.17}, {"member": "I", "note": "Bonds cut: 9 Ir–Ir and 4 Ir–I. It had 1 of its 3 ligands, and took 2 from other atoms. With the rest in its lowest known form it would be 5.44 eV in r²SCAN+rVV10.", "r²SCAN+rVV10": 5.74, "RPBE": 2.27, "rev-vdW-DF2": 5.34}], "agreement": {"margin": 0.03, "all methods": {"on_each_member's_sign": {"agree": 3, "disagree": 0}, "on_each_pair's_order": {"agree": 3, "disagree": 0}}, "RPBE against r²SCAN+rVV10": {"on_each_member's_sign": {"agree": 3, "disagree": 0}, "on_each_pair's_order": {"agree": 3, "disagree": 0}, "mean_difference": -3.28, "mean_absolute_difference_as_percent_of_the_mean_size": 51.1, "mean_absolute_difference_in_changes_between_members_as_percent_of_their_mean_size": 32.4}, "rev-vdW-DF2 against r²SCAN+rVV10": {"on_each_member's_sign": {"agree": 3, "disagree": 0}, "on_each_pair's_order": {"agree": 3, "disagree": 0}, "mean_difference": -0.467, "mean_absolute_difference_as_percent_of_the_mean_size": 7.3, "mean_absolute_difference_in_changes_between_members_as_percent_of_their_mean_size": 9.9}}}]}